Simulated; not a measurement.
{"material": "amorphous Al₈₁Ta₁₄Nb₅ oxide", "family": "amorphous high-κ oxides", "design": {"base": "Al", "second": "Ta", "second_percent": 14, "third": "Nb", "third_percent": 5, "fourth": null, "fourth_percent": 0, "nitrogen": 0}, "nominal_atomic_percent": {"Al": 30.11, "Nb": 1.86, "O": 62.83, "Ta": 5.2}, "method": "One cell of this glass, which learned potentials quenched from the melt and DFT then relaxed. One cell's values scatter about the glass's. Springs kept the hot anions from pairing. So fast a quench leaves more disorder than a real glass has, and the composition may really crystallise or unmix. VASP then calculated the cells in r²SCAN+rVV10 at one k-point, without spin. A cell counts as relaxed if no force is over 0.15 eV/Å. A learned potential proposes how the ions follow a strain or a field, and directions in which it slides are pinned. That can leave one cell's modulus a fifth too high. The moduli are Voigt's averages, an upper bound. Neighbours are counted within 1.32 times the cation's usual distance to its three nearest anions, and their means are over the cations. The mean bond length averages each kind of bond's median. The formation energy is from the elements' crystals and molecules, whose runs had their own cutoff and k-meshes, with no correction. The electrons' responses are plain r²SCAN's. The spectrum is of independent electrons on a finer mesh, with the empty bands raised by HSE06's shift. Tauc's line is fitted where α is 30,000 to 200,000 per cm, and no gap is given where it ends well below the cells' lowest transitions. The index is at 633 nm, from ε∞ in a finite field, with that spectrum's dispersion.", "check_against_measurements": {"summary": "Against measurements on dense films and bulk glasses of oxides and oxynitrides, this method's mean error, and its root-mean-square error in a change, were: density 1% low and 5% (45 cases); Young's modulus 18% low and 21% (29 cases); index 1% high and 3% (34 cases); dielectric constant κ 3% low and 37% (76 cases); Tauc gap 13% low and 23% (31 cases, and 1 with no value). Over amorphous materials of all sorts, they were 1% high and 2% for 50 bond lengths, and 1% high and 13% for 53 coordination numbers. No formation energy or thermal conductivity was compared.", "properties": {"density": {"bar": "met", "least_change_taken_as_resolved": "12%"}, "Young's modulus": {"bar": "missed, with an error in a change of 21% (23% among films), against a bar of 11% and 64% for predicting no change", "least_change_taken_as_resolved": "26%"}, "refractive index": {"bar": "missed, with an error in a change of 4.1% among films, against a bar of 3.5% and 19% for predicting no change", "least_change_taken_as_resolved": "7%"}, "dielectric constant κ": {"bar": "missed, with an error in a change of 37% (45% among films), against a bar of 15% and 90% for predicting no change", "least_change_taken_as_resolved": "57%"}, "Tauc gap": {"bar": "missed, with an error in a change of 23%, against a bar of 9% and 39% for predicting no change", "least_change_taken_as_resolved": "26%"}, "mean bond length": {"bar": "missed, with an error in a change of 2.7% among films, against a bar of 2% and 22% for predicting no change", "least_change_taken_as_resolved": "4%"}, "mean coordination number": {"bar": "missed, with an error in a change of 13% (15% among films), against a bar of 10% and 69% for predicting no change", "least_change_taken_as_resolved": "17%"}}}, "atoms_in_the_cell": {"Al": 31, "Nb": 1, "O": 64, "Ta": 6}, "density_g_per_cm3": 4.288, "youngs_modulus_gpa": 138.148, "mean_coordination": 4.737, "mean_bond_length_angstrom": 1.838, "formation_energy_ev_per_atom": -3.167, "static_dielectric_constant": 10.595, "refractive_index": 1.782, "tauc_gap_ev": 5.007, "bulk_modulus_gpa": 104.144, "shear_modulus_gpa": 54.01, "electronic_dielectric_constant": 3.104, "hse06_gap_between_levels_at_gamma_ev": 4.545, "failures": [], "structure_from_the_learned_potential": {"cubic_cell_side_angstrom": 10.573, "positions_angstrom": {"Al": [[9.889, 6.227, 3.918], [5.077, 8.391, 1.778], [1.88, 0.349, 1.042], [4.807, 6.696, 9.735], [1.585, 10.033, 5.317], [3.872, 5.613, 3.057], [6.166, 1.066, 1.141], [3.903, 8.942, 4.652], [4.751, 9.889, 9.951], [1.637, 4.941, 7.968], [7.436, 6.326, 5.961], [7.058, 6.16, 2.686], [4.071, 5.945, 6.36], [9.9, 0.877, 5.581], [6.024, 4.523, 10.455], [6.82, 1.961, 9.128], [8.911, 4.283, 1.398], [6.085, 3.33, 2.646], [1.938, 2.347, 6.481], [5.16, 8.216, 7.274], [6.731, 8.599, 4.648], [7.402, 7.577, 10.458], [1.532, 4.918, 4.873], [5.769, 3.776, 5.228], [9.606, 9.535, 3.238], [3.079, 2.851, 3.251], [3.852, 1.75, 0.327], [2.827, 4.494, 0.335], [8.923, 3.26, 4.594], [7.331, 0.644, 4.065], [4.093, 3.241, 8.39]], "Nb": [[5.048, 0.728, 6.695]], "O": [[4.173, 7.747, 5.873], [3.174, 0.124, 10.482], [3.531, 10.465, 5.545], [3.167, 3.03, 9.933], [7.245, 3.727, 4.198], [4.39, 5.276, 0.097], [8.898, 10.385, 6.515], [10.19, 7.902, 3.101], [1.416, 5.893, 6.436], [5.745, 5.374, 5.976], [9.067, 8.1, 7.896], [6.15, 0.014, 5.298], [9.126, 7.42, 0.008], [5.686, 2.484, 6.415], [0.118, 10.365, 4.313], [5.462, 10.043, 1.18], [4.721, 3.077, 3.909], [7.526, 1.472, 0.132], [8.107, 4.877, 6.8], [10.216, 4.467, 4.526], [9.246, 0.117, 9.379], [9.307, 10.343, 1.717], [3.353, 5.413, 4.742], [3.454, 1.883, 7.363], [2.882, 4.34, 2.162], [4.468, 8.174, 10.559], [6.861, 8.903, 9.392], [0.915, 7.529, 8.785], [1.026, 0.918, 6.217], [1.381, 9.413, 1.674], [5.773, 3.466, 9.033], [8.408, 2.895, 8.863], [6.656, 7.488, 1.55], [6.639, 1.524, 2.765], [2.29, 8.881, 4.067], [1.214, 6.732, 1.028], [1.805, 5.213, 9.7], [4.521, 6.801, 8.05], [5.275, 8.801, 3.588], [1.146, 6.181, 3.686], [9.861, 4.764, 0.07], [7.952, 9.569, 3.85], [4.686, 9.751, 8.008], [5.143, 2.654, 1.206], [8.769, 5.592, 2.62], [5.559, 5.209, 2.805], [9.36, 6.807, 5.585], [0.905, 3.388, 7.506], [9.405, 2.585, 6.227], [7.146, 4.199, 1.208], [6.749, 8.063, 6.44], [2.08, 3.116, 4.796], [3.567, 7.254, 2.396], [1.019, 8.754, 6.378], [6.787, 0.673, 7.867], [9.378, 2.66, 1.768], [7.182, 6.918, 4.261], [8.817, 1.517, 4.255], [2.809, 1.585, 2.009], [5.271, 1.097, 9.861], [10.276, 5.503, 8.226], [3.38, 4.569, 7.458], [0.684, 1.299, 0.232], [6.543, 6.148, 9.825]], "Ta": [[9.375, 3.838, 7.644], [9.444, 1.165, 0.587], [0.068, 6.417, 10.141], [8.237, 9.798, 8.159], [0.063, 7.383, 7.059], [1.561, 7.793, 2.557]]}}, "structure_relaxed_by_dft": {"cubic_cell_side_angstrom": 10.558, "positions_angstrom": {"Al": [[9.873, 6.22, 3.915], [5.075, 8.366, 1.785], [1.889, 0.333, 0.996], [4.811, 6.694, 9.721], [1.571, 10.023, 5.289], [3.848, 5.588, 3.041], [6.166, 1.058, 1.165], [3.893, 8.922, 4.638], [4.795, 9.858, 9.935], [1.671, 4.927, 7.963], [7.427, 6.269, 5.95], [7.064, 6.031, 2.62], [4.03, 5.935, 6.338], [9.884, 0.881, 5.57], [6.052, 4.552, 10.47], [6.835, 1.953, 9.133], [8.934, 4.267, 1.357], [6.034, 3.295, 2.696], [1.905, 2.328, 6.491], [5.137, 8.187, 7.22], [6.782, 8.462, 4.539], [7.395, 7.603, 10.455], [1.523, 4.905, 4.882], [5.697, 3.758, 5.303], [9.582, 9.545, 3.213], [3.047, 2.815, 3.246], [3.866, 1.752, 0.255], [2.871, 4.465, 0.298], [8.891, 3.284, 4.685], [7.342, 0.706, 4.081], [4.259, 3.228, 8.222]], "Nb": [[4.962, 0.741, 6.735]], "O": [[4.109, 7.72, 5.855], [3.208, 0.107, 10.452], [3.512, 10.428, 5.557], [3.262, 3.057, 9.826], [7.193, 3.687, 4.3], [4.418, 5.291, 0.132], [8.843, 10.362, 6.45], [10.161, 7.904, 3.111], [1.456, 5.904, 6.44], [5.728, 5.398, 5.971], [8.992, 8.054, 7.861], [6.076, 0.374, 5.288], [9.118, 7.462, 0.024], [5.448, 2.689, 6.693], [0.112, 10.368, 4.284], [5.481, 10.016, 1.195], [4.689, 3.004, 3.966], [7.517, 1.442, 0.146], [8.094, 4.857, 6.86], [10.196, 4.468, 4.579], [9.228, 0.076, 9.308], [9.293, 10.339, 1.691], [3.347, 5.371, 4.724], [3.363, 1.808, 7.396], [2.881, 4.308, 2.144], [4.469, 8.159, 0.002], [6.809, 8.922, 9.383], [0.884, 7.589, 8.788], [1.002, 0.899, 6.221], [1.368, 9.381, 1.63], [5.854, 3.482, 9.095], [8.471, 2.809, 8.921], [6.651, 7.443, 1.569], [6.683, 1.557, 2.753], [2.29, 8.905, 4.028], [1.187, 6.675, 1.053], [1.815, 5.223, 9.691], [4.519, 6.788, 8.036], [5.296, 8.797, 3.612], [1.142, 6.177, 3.698], [9.753, 4.774, 10.503], [7.923, 9.594, 3.869], [4.681, 9.718, 7.969], [5.129, 2.617, 1.227], [8.816, 5.549, 2.596], [5.526, 5.15, 2.836], [9.328, 6.78, 5.583], [0.901, 3.388, 7.515], [9.376, 2.571, 6.285], [7.143, 4.25, 1.276], [6.713, 8.079, 6.346], [2.053, 3.094, 4.805], [3.575, 7.245, 2.413], [0.988, 8.731, 6.317], [6.77, 0.706, 7.828], [9.441, 2.656, 1.679], [7.216, 6.8, 4.21], [8.845, 1.566, 4.246], [2.771, 1.577, 1.983], [5.283, 1.085, 9.805], [10.309, 5.53, 8.196], [3.389, 4.555, 7.419], [0.706, 1.255, 0.132], [6.558, 6.167, 9.814]], "Ta": [[9.387, 3.828, 7.71], [9.452, 1.153, 0.514], [0.063, 6.437, 10.115], [8.186, 9.776, 8.096], [0.051, 7.371, 7.047], [1.55, 7.78, 2.551]]}}, "run_times": ["melt and quench on the learned potential PET-MAD-S 1.6 (with VASP's single points, to correct its pressure), 6 runs (97 to 102 atoms): 6,316 to 11,788 s each on 4 vCPUs (AMD EPYC).", "r²SCAN+rVV10 relaxation in VASP, 6 runs (97 to 102 atoms): 196 to 523 s each on 16 vCPUs (AMD EPYC, Intel Xeon).", "r²SCAN response to a field in VASP, 4 runs (97 to 102 atoms): 880 to 1,964 s each on 16 vCPUs (AMD EPYC, Intel Xeon).", "r²SCAN+rVV10 force constants in VASP, 4 runs (97 to 102 atoms): 391 to 697 s each on 16 vCPUs (AMD EPYC, Intel Xeon).", "r²SCAN+rVV10 elastic constants in VASP, 6 runs (97 to 102 atoms): 801 to 1,617 s each on 16 vCPUs (AMD EPYC).", "HSE06 levels in VASP, 4 runs (97 to 102 atoms): 98 to 212 s each on 16 vCPUs (AMD EPYC, Intel Xeon).", "r²SCAN optical spectrum in VASP, 4 runs (97 to 102 atoms): 339 to 778 s each on 16 vCPUs (AMD EPYC, Intel Xeon)."]}